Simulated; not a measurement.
{"property": "core-level binding energies and their shifts (XPS)", "surface": "bare Mo(110)", "species": "W(NtBu)2(NMe2)2 (bis(tert-butylimido)bis(dimethylamido)tungsten), after a reaction on the surface. It is split into C10H24N3W (bonded to the surface's Mo) and C2H6N (bonded to the surface's Mo). Within the adsorbate 1 W–N bond opened.", "structure_from": "r²SCAN+rVV10 in our DFT code relaxed it, after a search with a learned potential. That search was for the whole adsorbate and met this product on the way, so other products may lie lower, and the barrier to it wasn't calculated. In that functional it lies at -5.46 eV from the clean slab and the free adsorbate.", "series": ["Core levels of the products of the adsorption of compounds of W on bare Mo(110), changing the ligands", "Core levels of the products of the adsorption of W(NtBu)2(NMe2)2 on the close-packed faces of bare metals, changing the metal", "Core levels of the products of the adsorption of W(NtBu)2(NMe2)2 on the metals, nitrides and oxides that meet in selective deposition, changing the surface"], "slab": "The slab was cut from the bulk crystal, with 4 atomic layers. The lowest 2 are held at the bulk's places. Its pattern was then repeated in a wider cell. Here its cell has 88 Mo, W, 12 C, 4 N and 30 H in all, on 1.54 nm², which makes 0.65 of the added species per nm².", "definition": "A binding energy is the energy that takes one electron out of that atom's core shell, with the other electrons relaxed and the nuclei held, as in the main line of an X-ray photoelectron spectrum (XPS). It counts from the Fermi level. For a shift from a gas, the clean face's work function is added. A shift is this line less the other, so that a positive one is a higher binding energy. Its initial-state part is the change in the depth of the shell's Kohn–Sham level without a hole, and its final-state part is the rest, which is negative where the hole is better screened. Satellites, multiplets and vibrations are left out.", "method": "Plane-wave PAW DFT in VASP 6.6.1, in r²SCAN, RPBE and PBEsol, all on that one structure, with a cutoff of 450 eV, real-space projectors, Gaussian smearing of 0.15 eV, a shifted 3×3 mesh, and the Coulomb kernel cut off across the vacuum. The PAW files are Mo_sv, W_sv_GW, C, N_GW and H. Each energy is the difference of two self-consistent total energies, with and without the hole (ΔSCF). The hole is spherical and has no spin, and the rest of the core is frozen. The runs have no spin. The electron goes to the Fermi level. Our own classical correction, for a charge and its mirror image with the calculated dipole, takes out the repulsion of the hole's periodic images. Charges are Bader's, from critic2, and count the hole's own. They're only a rough guide to a shift, since a hole makes its atom's basin swell, and the border between two atoms of one element moves easily. So a species' gain of Bader electrons overstates what the hole draws from the slab, most of all where its atom is bonded to the surface. A bond here is a distance within about 0.4 Å of the sum of two covalent radii.", "scale": "The calculation gives only differences, so each functional is made to match one measured line of each element, which no shift depends on: W 4f7/2 at 31.4 eV from the Fermi level in tungsten (as given by the X-Ray Data Booklet); N 1s at 405.52 eV in NH3 gas (as given by Jana and Herbert, 2023); C 1s at 290.84 eV in CH4 gas (as given by Wang and Chong, 2025); Mo 3d5/2 at 227.9 eV from the Fermi level in molybdenum (as given by the X-Ray Data Booklet).", "known_errors": "Our lab check was on faces of metals, clean and with atoms or small molecules. r²SCAN missed 19 measured shifts of the substrate's own top atoms by 0.07 eV on average, or 20% of their mean size (RPBE by 0.06 eV and PBEsol by 0.06 eV), and by 0.1 at most, and had the right sign in 15 of the 15 of 0.2 eV or more. It missed 34 binding energies by 0.20 eV on average, or 0.05% (RPBE by 0.26 eV and PBEsol by 0.27 eV), and by 0.7 at most. In a change of those from one species or surface to another it missed by 0.29 eV, or 23% of the changes' mean size. That met our own marks. It had no case like this one, with such a species on this sort of substrate, so these values' errors may be larger. A transition metal's own line in a compound is less sure: r²SCAN missed 6 measured shifts of Ti, Cr, Fe and Co between gases by 0.45 eV on average, or 18% (HSE06 by 0.30 eV). The scale of W is set in a metallic crystal, and carries over to other materials less well. On such scales r²SCAN's binding energies of gases were off from measurements by -0.1 to +0.1 eV for Sn, -1.2 to -0.3 eV for Ti, -1.1 to -0.3 eV for Cr, +0.3 to +0.4 eV for Fe and +0.2 to +0.9 eV for Co (at most 0.3%), and no other element was tested. A distance between such a line and another element's has that error too, and shifts between like compounds should be surer. On the molecules by which we chose the PAW files, r²SCAN's shifts differed on average from those of all-electron PySCF, whose whole core relaxes, by 0.07 eV for W (1%; 4 molecules; 0.03 eV in the final-state part alone), 0.04 eV for N (1%; 8 molecules; 0.02 eV in the final-state part alone), 0.05 eV for C (1%; 10 molecules; 0.03 eV in the final-state part alone) and 0.17 eV for Mo (3%; 4 molecules; 0.04 eV in the final-state part alone). In tests on Al, Cu or Ru, a line moved by 0.02 eV on average and 0.07 at most with the holes twice as far apart, at the same coverage (6 holes, in PBEsol); by 0.01 eV on average and 0.02 at most with a finer k-mesh (6 holes, in PBEsol); by 0.04 eV on average and 0.14 at most with a cutoff of 600 eV and exact projectors (6 holes, in r²SCAN). At the top of a tall species the holes' distance moved one by 0.11 eV. No thicker slab of a metal was tested. No shift of a surface species from a free molecule was checked against measurements, and such a one also has the error of the face's vacuum level. The lines are for this coverage, and include the field of the species in the other cells. In three PBEsol tests outside metals, a quarter of the coverage moved a line by 0.14 to 0.37 eV, or 14 to 27% of the species' change to the vacuum level. A line also depends on its structure: bonds 0.02 Å shorter moved one molecule's Hf 4f by 0.22 eV.", "not_calculated": "The lines of 1 further sort of atom in or beside the species.", "substrate": {"about": "Its own lines are of a hole in a supercell of 64 atoms of the bulk crystal, at the slab's calculated lattice. The scales' crystals have lattices of their own, so even a pure metal's line can differ a little from the one that sets its scale.", "binding_energy_eV": {"Mo 3d5/2": {"r²SCAN": 227.9, "RPBE": 227.9, "PBEsol": 227.9}}, "clean_face's_work_function_eV": {"r²SCAN": 4.63, "RPBE": 4.45, "PBEsol": 4.74}, "work_function_with_the_species_in_r²SCAN_eV": 3.05}, "lines": [{"line": "W 4f7/2", "atom": "W1", "which_is": "W in C10H24N3W, bonded to 3 N, and to Mo of the surface", "atoms_like_it_with_itself": 1, "bond_lengths_ang": {"N": [1.92, 1.95, 1.97], "surface Mo": [2.5]}, "height_over_the_clean_face's_outermost_heavy_atom_ang": 2.2, "binding_energy_eV": {"r²SCAN": 31.94, "RPBE": 31.86, "PBEsol": 31.83}, "shifts": [{"from": "free W(NtBu)2(NMe2)2's W bonded to 4 N", "eV": {"r²SCAN": -1.57, "RPBE": -1.55, "PBEsol": -1.29}, "initial-state_part_in_r²SCAN_eV": 1.12, "final-state_part_in_r²SCAN_eV": -2.69}], "in_r²SCAN": {"bader_charge_without_and_with_the_hole_e": [1.44, 1.02], "species'_gain_of_bader_electrons_with_the_hole": 1.14, "correction_for_the_hole's_images_already_included_eV": 0.0}}, {"line": "N 1s", "atom": "N2", "which_is": "N in C2H6N, bonded to 2 C, and to 2 Mo of the surface", "atoms_like_it_with_itself": 1, "bond_lengths_ang": {"C": [1.47, 1.47], "surface Mo": [2.2, 2.21]}, "height_over_the_clean_face's_outermost_heavy_atom_ang": 1.8, "binding_energy_eV": {"r²SCAN": 398.48, "RPBE": 398.53, "PBEsol": 398.69}, "shifts": [{"from": "free W(NtBu)2(NMe2)2's N bonded to 2 C and W", "eV": {"r²SCAN": -0.21, "RPBE": -0.29, "PBEsol": -0.07}, "initial-state_part_in_r²SCAN_eV": 1.86, "final-state_part_in_r²SCAN_eV": -2.07}], "in_r²SCAN": {"bader_charge_without_and_with_the_hole_e": [-1.21, -1.2], "species'_gain_of_bader_electrons_with_the_hole": 0.59, "correction_for_the_hole's_images_already_included_eV": 0.0}}, {"line": "C 1s", "atom": "C3", "which_is": "C in C2H6N, bonded to 3 H and N", "atoms_like_it_with_itself": 2, "bond_lengths_ang": {"H": [1.1, 1.1, 1.1], "N": [1.47]}, "height_over_the_clean_face's_outermost_heavy_atom_ang": 2.7, "binding_energy_eV": {"r²SCAN": 285.49, "RPBE": 285.44, "PBEsol": 285.39}, "shifts": [{"from": "free W(NtBu)2(NMe2)2's C bonded to 3 H and N", "eV": {"r²SCAN": -0.74, "RPBE": -0.89, "PBEsol": -0.7}, "initial-state_part_in_r²SCAN_eV": 1.65, "final-state_part_in_r²SCAN_eV": -2.39}], "in_r²SCAN": {"bader_charge_without_and_with_the_hole_e": [0.38, -0.77], "species'_gain_of_bader_electrons_with_the_hole": 0.58, "range_of_the_like_atoms'_initial-state_shifts_from_this_one_eV": [0.0, 0.06], "correction_for_the_hole's_images_already_included_eV": -0.01}}, {"line": "N 1s", "atom": "N4", "which_is": "N in C10H24N3W, bonded to C and W, and to 2 Mo of the surface", "atoms_like_it_with_itself": 1, "bond_lengths_ang": {"C": [1.51], "W": [1.95], "surface Mo": [2.22, 2.34]}, "height_over_the_clean_face's_outermost_heavy_atom_ang": 2.0, "binding_energy_eV": {"r²SCAN": 397.63, "RPBE": 397.7, "PBEsol": 397.9}, "shifts": [{"from": "free W(NtBu)2(NMe2)2's N bonded to C and W", "eV": {"r²SCAN": 0.21, "RPBE": 0.17, "PBEsol": 0.36}, "initial-state_part_in_r²SCAN_eV": 2.32, "final-state_part_in_r²SCAN_eV": -2.11}], "in_r²SCAN": {"bader_charge_without_and_with_the_hole_e": [-1.31, -1.21], "species'_gain_of_bader_electrons_with_the_hole": 0.8, "correction_for_the_hole's_images_already_included_eV": 0.0}}, {"line": "N 1s", "atom": "N5", "which_is": "N in C10H24N3W, bonded to C and W, and to Mo of the surface", "atoms_like_it_with_itself": 1, "bond_lengths_ang": {"C": [1.49], "W": [1.92], "surface Mo": [2.1]}, "height_over_the_clean_face's_outermost_heavy_atom_ang": 2.3, "binding_energy_eV": {"r²SCAN": 397.29, "RPBE": 397.33, "PBEsol": 397.53}, "shifts": [{"from": "free W(NtBu)2(NMe2)2's N bonded to C and W", "eV": {"r²SCAN": -0.14, "RPBE": -0.2, "PBEsol": -0.01}, "initial-state_part_in_r²SCAN_eV": 2.09, "final-state_part_in_r²SCAN_eV": -2.23}], "in_r²SCAN": {"bader_charge_without_and_with_the_hole_e": [-1.25, -1.19], "species'_gain_of_bader_electrons_with_the_hole": 0.83, "correction_for_the_hole's_images_already_included_eV": 0.0}}, {"line": "N 1s", "atom": "N6", "which_is": "N in C10H24N3W, bonded to 2 C and W", "atoms_like_it_with_itself": 1, "bond_lengths_ang": {"C": [1.45, 1.46], "W": [1.97]}, "height_over_the_clean_face's_outermost_heavy_atom_ang": 3.5, "binding_energy_eV": {"r²SCAN": 398.48, "RPBE": 398.49, "PBEsol": 398.63}, "shifts": [{"from": "free W(NtBu)2(NMe2)2's N bonded to 2 C and W", "eV": {"r²SCAN": -0.21, "RPBE": -0.33, "PBEsol": -0.13}, "initial-state_part_in_r²SCAN_eV": 1.76, "final-state_part_in_r²SCAN_eV": -1.97}], "in_r²SCAN": {"bader_charge_without_and_with_the_hole_e": [-1.25, -1.19], "species'_gain_of_bader_electrons_with_the_hole": 0.76, "correction_for_the_hole's_images_already_included_eV": -0.02}}, {"line": "C 1s", "atom": "C7", "which_is": "C in C10H24N3W, bonded to N and 3 C", "atoms_like_it_with_itself": 2, "bond_lengths_ang": {"N": [1.51], "C": [1.52, 1.53, 1.53]}, "height_over_the_clean_face's_outermost_heavy_atom_ang": 3.1, "binding_energy_eV": {"r²SCAN": 286.14, "RPBE": 286.11, "PBEsol": 286.18}, "shifts": [{"from": "free W(NtBu)2(NMe2)2's C bonded to N and 3 C", "eV": {"r²SCAN": -0.21, "RPBE": -0.36, "PBEsol": -0.19}, "initial-state_part_in_r²SCAN_eV": 1.72, "final-state_part_in_r²SCAN_eV": -1.93}], "in_r²SCAN": {"bader_charge_without_and_with_the_hole_e": [0.37, -0.7], "species'_gain_of_bader_electrons_with_the_hole": 0.66, "range_of_the_like_atoms'_initial-state_shifts_from_this_one_eV": [0.0, 0.09], "correction_for_the_hole's_images_already_included_eV": -0.02}}, {"line": "C 1s", "atom": "C8", "which_is": "C in C10H24N3W, bonded to 3 H and C", "atoms_like_it_with_itself": 6, "bond_lengths_ang": {"H": [1.09, 1.09, 1.09], "C": [1.53]}, "height_over_the_clean_face's_outermost_heavy_atom_ang": 4.7, "doubt": "With a hole in every cell the work function is under 2 eV, so the species probably draws too many electrons. In one such test, putting the holes twice as far apart cut those by 30%, and the line by 0.11 eV. The hole draws much of an electron from the slab, although it lies over 4 Å above the surface. That state may be weak in a spectrum, whose main line would then lie higher.", "binding_energy_eV": {"r²SCAN": 285.42, "RPBE": 285.41, "PBEsol": 285.36}, "shifts": [{"from": "free W(NtBu)2(NMe2)2's C bonded to 3 H and C", "eV": {"r²SCAN": 0.21, "RPBE": 0.04, "PBEsol": 0.21}, "initial-state_part_in_r²SCAN_eV": 1.79, "final-state_part_in_r²SCAN_eV": -1.58}], "in_r²SCAN": {"bader_charge_without_and_with_the_hole_e": [0.0, -1.1], "species'_gain_of_bader_electrons_with_the_hole": 0.67, "range_of_the_like_atoms'_initial-state_shifts_from_this_one_eV": [-0.29, 0.21], "correction_for_the_hole's_images_already_included_eV": -0.07}}, {"line": "Mo 3d5/2", "atom": "Mo9", "which_is": "surface Mo bonded to 10 Mo, and to N of the species", "atoms_like_it_with_itself": 5, "bond_lengths_ang": {"Mo": "2.67 to 3.23", "species N": [2.34]}, "height_over_the_clean_face's_outermost_heavy_atom_ang": 0.1, "binding_energy_eV": {"r²SCAN": 227.86, "RPBE": 227.83, "PBEsol": 227.84}, "shifts": [{"from": "the substrate's own line", "eV": {"r²SCAN": -0.04, "RPBE": -0.06, "PBEsol": -0.06}, "initial-state_part_in_r²SCAN_eV": 0.09, "final-state_part_in_r²SCAN_eV": -0.13}], "in_r²SCAN": {"bader_charge_without_and_with_the_hole_e": [0.21, -0.22], "range_of_the_like_atoms'_initial-state_shifts_from_this_one_eV": [-0.12, 0.11], "correction_for_the_hole's_images_already_included_eV": 0.0}}, {"line": "Mo 3d5/2", "atom": "Mo10", "which_is": "surface Mo bonded to H and 10 Mo", "atoms_like_it_with_itself": 1, "bond_lengths_ang": {"H": [2.14], "Mo": "2.66 to 3.16"}, "height_over_the_clean_face's_outermost_heavy_atom_ang": 0.0, "binding_energy_eV": {"r²SCAN": 227.7, "RPBE": 227.69, "PBEsol": 227.7}, "shifts": [{"from": "the substrate's own line", "eV": {"r²SCAN": -0.2, "RPBE": -0.21, "PBEsol": -0.19}, "initial-state_part_in_r²SCAN_eV": -0.06, "final-state_part_in_r²SCAN_eV": -0.14}], "in_r²SCAN": {"bader_charge_without_and_with_the_hole_e": [0.08, -0.35], "correction_for_the_hole's_images_already_included_eV": 0.0}}, {"line": "Mo 3d5/2", "atom": "Mo11", "which_is": "surface Mo bonded to 10 Mo, and to W of the species", "atoms_like_it_with_itself": 1, "bond_lengths_ang": {"Mo": "2.67 to 3.23", "species W": [2.5]}, "height_over_the_clean_face's_outermost_heavy_atom_ang": 0.0, "binding_energy_eV": {"r²SCAN": 227.59, "RPBE": 227.59, "PBEsol": 227.58}, "shifts": [{"from": "the substrate's own line", "eV": {"r²SCAN": -0.3, "RPBE": -0.31, "PBEsol": -0.31}, "initial-state_part_in_r²SCAN_eV": -0.33, "final-state_part_in_r²SCAN_eV": 0.03}], "in_r²SCAN": {"bader_charge_without_and_with_the_hole_e": [-0.03, -0.54], "correction_for_the_hole's_images_already_included_eV": 0.0}}], "agreement_of_the_functionals": {"shifts_whose_sign_they_agree_on": 7, "shifts_whose_sign_they_disagree_on": 0, "other_shifts_within_0.1_eV_of_zero_in_one_or_more": 4, "their_mean_span": "0.15 eV, or 41% of the shifts' mean size"}, "clean_face's_top_atoms'_binding_energies_in_r²SCAN_eV": ["Mo bonded to 10 Mo, 0.0 Å deep: 227.71", "Mo bonded to 14 Mo, 2.1 Å deep: 228.03"], "structure": {"about": "In Å, with z along the outward normal. The atoms with lines are numbered, and the rest of the species and the slab's nearest atoms follow.", "cell_ang": [[12.963, 0.0, 0.0], [-6.1, 11.862, 0.0], [0.0, 0.0, 23.0]], "atoms": ["W1 0.00 0.00 0.00", "N2 0.37 -4.66 -0.36", "C3 -0.77 -4.43 0.53", "N4 0.03 1.94 -0.22", "N5 -1.74 -0.80 0.05", "N6 1.37 -0.52 1.32", "C7 0.03 2.94 0.90", "C8 -2.33 -0.76 2.46", "Mo9 -1.32 1.61 -2.11", "Mo10 -0.98 4.30 -2.17", "Mo11 0.97 -0.67 -2.21", "C -3.60 0.67 0.82", "C -2.86 -0.66 1.02", "C -3.86 -1.80 0.86", "H -4.32 0.58 -0.02", "H -2.93 1.50 0.63", "H -4.24 0.90 1.68", "H -3.37 -2.77 0.78", "H -4.55 -1.82 1.72", "H -4.54 -1.66 0.00", "H -1.96 -1.77 2.64", "H -3.13 -0.56 3.17", "H -1.52 -0.05 2.64", "C 1.47 3.34 1.21", "C -0.57 2.35 2.18", "C -0.79 4.17 0.53", "H 2.05 2.47 1.51", "H 1.96 3.77 0.32", "H 1.50 4.08 2.01", "H -1.62 2.08 2.05", "H 0.00 1.48 2.51", "H -0.52 3.10 2.98", "H -0.23 4.79 -0.22", "H -0.91 4.85 1.37", "H -1.79 3.89 0.17", "C 2.79 -0.26 1.19", "C 1.13 -1.34 2.49", "H 3.34 -1.18 0.93", "H 2.99 0.49 0.41", "H 3.20 0.13 2.13", "H 1.79 -2.22 2.49", "H 0.10 -1.69 2.53", "H 1.33 -0.78 3.41", "C 1.53 -4.87 0.51", "H 2.46 -5.08 -0.05", "H 1.36 -5.71 1.19", "H 1.75 -3.97 1.10", "H -1.71 -4.31 -0.02", "H -0.62 -3.53 1.14", "H -0.93 -5.29 1.20", "Mo -1.78 -1.15 -2.02", "Mo -4.43 -1.69 -2.19", "Mo 0.11 -5.98 -2.10", "Mo 0.61 -3.34 -2.12", "Mo 1.30 2.12 -2.03", "Mo 2.86 -5.44 -2.22", "Mo -4.00 1.04 -2.19", "Mo -2.14 -3.83 -2.23", "Mo -2.11 5.34 -4.33", "Mo 2.10 -1.70 -4.39", "Mo -0.23 0.49 -4.30", "Mo 0.16 3.17 -4.31", "Mo 3.61 -0.05 -2.18", "Mo -2.50 2.65 -4.33", "Mo -0.57 7.00 -2.22", "Mo 1.72 4.82 -2.23", "Mo -3.67 3.73 -2.23", "Mo -0.57 -2.20 -4.34", "Mo 3.24 -2.74 -2.25", "Mo 0.56 5.87 -4.34", "Mo 2.46 1.01 -4.33", "Mo -2.87 -0.04 -4.31", "Mo -2.50 -6.54 -2.20", "Mo 6.25 0.49 -2.21"]}, "run_times": ["the ground state of a slab in VASP, in PBEsol and then RPBE and then r²SCAN (135 atoms): 9,827 s on 16 vCPUs (AMD EPYC).", "a core hole of a slab in VASP, in PBEsol and then RPBE and then r²SCAN, 11 runs (135 atoms): 6,508 to 11,931 s each on 16 vCPUs (AMD EPYC, Intel Xeon)."]}